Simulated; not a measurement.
{"formula": "Fe3Zn5", "space_group": "Cmmm", "property": "optical response and colour of a metal", "method": {"name": "r²SCAN", "program": "dft", "known_error": "In our tests on 21 metals, its reflectance near 633 nm missed the measured one by 4 percentage points in the median, but by 19 to 28 in copper, TiN and AuAl₂, and in an earlier test by 38 in VN."}, "notes": ["The spectrum is that of independent particles, without local fields or spin–orbit coupling. The free electrons' damping isn't calculated, but taken as 0.1 eV. The transitions between bands are smeared by 0.1 eV, and their lifetimes, which would smooth peaks and dips, are left out.", "A reflectance is a flat surface's at normal incidence, and the colour is that of its mirror reflection in daylight. They and ε are means over polarisations. The film is free-standing and has that mean ε, and the sunlight is AM1.5G. The sphere is far smaller than the wavelength, and a value for a range is a mean over photon energy.", "These are the figures of the magnetic order that is given, and can change much with that order. The plasma energy and colour can be far off if the moments are false.", "The lowest plasmon is taken as the first energy at which ε₁ rises through zero with an ε₂ under 2, or under 5 if that zero is sharp. The strongest peak of energy loss can lie far higher. Over 8 eV ε₁ often grazes zero, so the plasmon can be many eV wide, and another zero could have counted. Its energy hasn't been tested against measurement.", "The remaining notes are on the crystal's structure and ground state.", "r²SCAN puts the magnetic metals Cr, Fe and Co too low in energy beside many of their compounds, so one that has been made can seem unstable, most of all where that element is among its competing phases.", "r²SCAN can give a metal moments that are too large, or that the real one lacks, and can choose the wrong order."], "values": {"unscreened_plasma_energy_of_free_electrons_eV": 6.18, "least_unscreened_plasma_energy_over_polarisations_eV": 5.69, "polarisation_of_plasmon_and_onset": "along b", "lowest_plasmon_eV": 14.39, "interband_onset_eV": null, "reflectance_percent": {"450 nm": 48, "550 nm": 49, "633 nm": 54, "650 nm": 55}, "permittivity_at_633_nm": {"ε1": -3.9, "ε2": 13}, "interband_ε2": {"0.5 eV": 49, "0.75 eV": 35, "1 eV": 21, "1.25 eV": 19, "1.5 eV": 16, "2 eV": 12, "3 eV": 12, "5 eV": 10}, "plasmonic_quality_−ε1/ε2_at_633_nm": 0.3, "colour_CIELAB": {"L*": 76, "a*": 2, "b*": 2, "C*": 3}, "sunlight_absorbed_by_an_opaque_piece_percent": 37, "daylight_through_a_10_nm_film_percent": 32, "width_of_hyperbolic_range_eV": 0.0, "absorption_of_a_small_sphere_in_water_um2_per_um3": {"400 to 700 nm": 19, "700 to 1350 nm": 5.8}, "mean_interband_ε2_from_800_to_2500_nm": 26}, "structure": {"cell": {"a": 7.299, "b": 7.7, "c": 3.646}, "sites": [["Fe", "2a", 0, 0, 0], ["Fe", "4h", 0.2423, 0, 0.5], ["Zn", "2b", 0.5, 0, 0], ["Zn", "4e", 0.25, 0.25, 0], ["Zn", "4j", 0, 0.2472, 0.5]], "relaxed_in": "r²SCAN", "starting_structure": "a calculated one from the Alexandria database"}, "ground_state": {"method": "r²SCAN", "program": "dft", "energy_above_hull_meV_per_atom": 18, "magnetic_order": "ferromagnetic"}, "notes_on_the_results": {"notes": ["The free electrons' plasma energy is 6.18 eV (5.7 along a, 6.5 along b and 6.3 along c). The plasmon is given for light polarised along b, where the crystal conducts best. That polarisation's ε₁ first rises through zero at 3.69 eV, but with an ε₂ of 8.7 that is too damped to count as a plasmon. The lowest zero that is sharp, or has little loss, is the plasmon at 14.39 eV.", "For light polarised along b, the ε₂ of the transitions between bands is already over 1 at 0.3 eV, the lowest energy that is looked at, so no onset is given. A clear window, in which it stays under 1 just above the plasmon, is looked for only where the plasmon lies under 5 eV.", "At 633 nm, depending on the polarisation, it reflects 52% along a, 58% along b and 51% along c, a contrast of 7 points.", "The absorption of a small sphere of it in water has no strong, clear peak between 0.5 and 5 eV, but rises to 50 μm² per μm³ by 5 eV. The sphere's plasmon needs ε₁ near −3.5 and a small ε₂.", "From 2.28 eV to 3.68 eV, ε₁ is negative for one polarisation and positive for another, and that is the widest of several such stretches. But to count as hyperbolic it has to be larger in size than ε₂ in both, and no such range is 0.05 eV wide. Within that stretch it comes nearest at 3.36 eV, where ε is 1.0 + 12i along a, −1.7 + 9.8i along b and 0.65 + 12i along c."]}, "run_times": {"this_property": ["r²SCAN single point with independent-particle optics (8 atoms, 900 k-points, 48 empty bands, k·p interpolation between the k-points, spin-polarised): 24 min on 16 vCPUs (AMD EPYC)."]}}